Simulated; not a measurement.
{"formula": "La5IrAg2", "space_group": "Pbam", "property": "Mössbauer parameters", "of": {"nucleus": "193Ir"}, "method": {"name": "r²SCAN", "program": "dft", "known_error": "These runs use's own PAW data, which differ from the ground state's."}, "notes": ["Spin–orbit coupling is left out, which can move the gradients at and beside Ir. In our tests it moved some heavy elements' by next to nothing, and Bi's in Bi₂Se₃ by over half."], "caution": "The crystal's structure or ground state is in some doubt; see the notes after the results.", "values": {"sites": {"Ir": {"isomer_shift_mm_per_s": 3.18, "quadrupole_splitting_mm_per_s": 7.33, "Vzz_1e21_V_per_m2": 47.5, "asymmetry": 0.01, "Vzz_axis": "towards a neighbouring La"}}}, "structure": {"cell": {"a": 8.209, "b": 12.103, "c": 4.875}, "sites": [["La", "2a", 0, 0, 0], ["La", "4g", 0.1499, 0.3005, 0], ["La", "4h", 0.1829, 0.578, 0.5], ["Ir", "2c", 0, 0.5, 0], ["Ag", "4h", 0.0733, 0.8362, 0.5]], "relaxed_in": "r²SCAN", "starting_structure": "a calculated one from the Alexandria database"}, "ground_state": {"method": "r²SCAN", "program": "dft", "energy_above_hull_meV_per_atom": 26, "magnetic_order": "none"}, "notes_on_the_results": {"notes": ["The parameters are for atoms at rest. Velocities are for the γ ray of 73 keV. The splitting has the sign of eQVzz, for the ground level's tabulated quadrupole moment Q of +751 mb (Stone, IAEA, INDC(NDS)-0833, 2021).", "By Löwdin's projections in the DFT code, Ir's d orbitals hold 7.97 electrons, and dxy + dx²−y² − (dxz + dyz)/2 − dz² is +0.10, with z along the axis of Vzz. These counts move charge from anions to cations, so they compare only between sites with like neighbours, and to about 0.03 electron. A positive imbalance makes Vzz more positive, but uneven p orbitals, which aren't counted, often outweigh it.", "The isomer shift is against Ir metal, from the density at the nucleus by a straight line that is fitted to the measured shifts of 7 sites. So few sites make the known error itself unsure, and five of them are complex ions, which we calculated in salts of our own choice.", "The remaining notes are on the crystal's structure and ground state.", "The crystal lies 26 meV per atom above another structure of this formula, one built by analogy with a form of La₅IrSb₂, in space group Pnma."]}, "run_times": {"this_property": ["r²SCAN single point with electric field gradients (16 atoms, 384 k-points): 4.9 min on 4 vCPUs (Intel Xeon).", "r²SCAN single point with electric field gradients on a coarser k-mesh as a check (16 atoms, 192 k-points): 1.9 min on 4 vCPUs (Intel Xeon).", "r²SCAN single point (16 atoms, 192 k-points): 49 s on 16 vCPUs (Intel Xeon).", "Together these used 40 vCPU-minutes."]}}